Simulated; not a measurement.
{"material": "amorphous Sr₂Y₂O₅ on 4H-SiC", "family": "amorphous insulators on GaN and silicon carbide", "design": {"channel": "4H-SiC", "host": "Y", "guest": "Sr", "share": 0.5, "nitrogen": 0}, "what": "one cell of amorphous Sr₂Y₂O₅", "formula": "Sr22Y22O55", "method": "Quenched from the melt with the learned potential PET-MAD, which also gave the vibrations, and relaxed with its cell in r²SCAN (our DFT code). The gap with vibrations is from one snapshot, so its difference from the gap at rest is noisy. A gap is at Γ. It passes over one filled level for every 20 anions, and up to as many empty ones that are spread over fewer than ten atoms. The optical permittivity is from r²SCAN in VASP.", "check_against_measurements": {"summary": "Barriers for holes were compared with 18 photoemission values from three groups, mostly of simple oxides on GaN. A change of insulator within one group's values was 0.63 eV off, against 1.03 eV for predicting no change, but among the metal oxides alone it was hardly better than predicting no change. Barriers for electrons failed the same check (1.6 eV off, no better than no change), and oxynitrides, the interface's own dipole and the other properties are unchecked.", "properties": {"barrier for holes": {"bar": "missed, with an error in a change of 0.63 eV, where 0.5 was allowed and predicting no change gives 1.03", "least_change_taken_as_resolved": "0.65 eV"}}, "failed": {"barrier for electrons": "an error in a change of 1.63 eV, against a bar of 0.50 and 1.60 for predicting no change"}}, "known_limit": "Against 12 measured cases on GaN and SiC, ten of this method's conduction edges were within about 0.8 eV, as often high as low. MgO's was about 3 eV too low, and that of an oxide of Al and Ti 1.5 eV too high. So a change in the barrier for electrons between insulators was no better than predicting none.", "caveats": ["By our own rule, a cell is partly crystallised if its cations' strongest Bragg peak is over half a perfect crystal's. Glassy ones have 0.15 to 0.4 of it, and some lie between.", "The hybrid's gaps of these glasses can miss those of real films by about 2 eV either way. Silica's is 9.9 eV against a measured 8.9 (Afanas'ev and Stesmans, 2000), and MgO's barriers on GaN are 2.3 eV for holes and 0.1 for electrons, against a measured 1.2 and 2.8 (Supardan and colleagues, 2019)."], "quench_ps": 13.8, "partly_crystallised": false, "density_g_cm3": 4.484, "optical_permittivity_zz": 3.459, "gap_ev": {"r2scan": 2.996, "hse06": 3.959, "dielectric_dependent_pbe0": 5.016, "dielectric_dependent_pbe0_with_vibrations": 4.692}, "cations": {"Sr": {"anions_around": 5.364, "median_bond_angstrom": 2.492}, "Y": {"anions_around": 5.591, "median_bond_angstrom": 2.273}}, "largest_force_left_ev_angstrom": 0.043, "structure_from_learned_potential": {"lattice_angstrom": [[12.132, 0.0, 0.0], [0.0, 12.132, 0.0], [0.0, 0.0, 12.132]], "sites_fractional": [["Sr", 0.0525, 0.1373, 0.3444], ["Sr", 0.6158, 0.3487, 0.1539], ["Sr", 0.042, 0.7118, 0.5948], ["Y", 0.3886, 0.0217, 0.7362], ["Y", 0.3813, 0.6973, 0.5178], ["O", 0.743, 0.7156, 0.9466], ["O", 0.5674, 0.3292, 0.8644], ["Sr", 0.7675, 0.2335, 0.4513], ["O", 0.4186, 0.2853, 0.3636], ["O", 0.4337, 0.2778, 0.6345], ["O", 0.2386, 0.713, 0.9098], ["O", 0.9174, 0.3925, 0.4224], ["O", 0.3855, 0.0565, 0.0718], ["Sr", 0.2913, 0.1704, 0.2111], ["O", 0.6555, 0.1158, 0.5723], ["O", 0.5077, 0.5142, 0.1528], ["O", 0.8578, 0.6469, 0.5578], ["O", 0.6726, 0.5583, 0.4448], ["Y", 0.8332, 0.4716, 0.5762], ["O", 0.9164, 0.001, 0.2653], ["Y", 0.7816, 0.1006, 0.1793], ["O", 0.7925, 0.4646, 0.7496], ["Sr", 0.8443, 0.6495, 0.7798], ["O", 0.3253, 0.1688, 0.8447], ["Sr", 0.5738, 0.9698, 0.4594], ["O", 0.2831, 0.8059, 0.4095], ["Y", 0.2234, 0.9377, 0.5078], ["Sr", 0.51, 0.4348, 0.4957], ["O", 0.402, 0.0241, 0.5561], ["O", 0.9684, 0.5633, 0.9302], ["Y", 0.3415, 0.6523, 0.7772], ["O", 0.4531, 0.8077, 0.1834], ["O", 0.9385, 0.7855, 0.0769], ["Y", 0.2864, 0.3125, 0.742], ["O", 0.6582, 0.6961, 0.7104], ["Y", 0.4595, 0.2002, 0.9623], ["Sr", 0.8397, 0.6061, 0.3437], ["Y", 0.8582, 0.6027, 0.0586], ["O", 0.7186, 0.655, 0.1801], ["O", 0.6545, 0.01, 0.2687], ["Sr", 0.7682, 0.8417, 0.1732], ["O", 0.0206, 0.5047, 0.6221], ["O", 0.4368, 0.5688, 0.6367], ["Y", 0.2998, 0.7346, 0.2493], ["Sr", 0.1198, 0.4215, 0.4812], ["Sr", 0.1098, 0.6638, 0.0505], ["Y", 0.3462, 0.1912, 0.4955], ["O", 0.9748, 0.7986, 0.7705], ["Sr", 0.5874, 0.5118, 0.7552], ["O", 0.3759, 0.3094, 0.0805], ["O", 0.7481, 0.9234, 0.8105], ["Sr", 0.1542, 0.8584, 0.798], ["O", 0.5385, 0.091, 0.8169], ["O", 0.534, 0.7753, 0.4691], ["O", 0.1093, 0.2699, 0.8076], ["O", 0.2461, 0.7389, 0.6447], ["O", 0.2583, 0.5874, 0.1501], ["Y", 0.8887, 0.9227, 0.4315], ["Y", 0.7841, 0.0343, 0.6601], ["Y", 0.61, 0.6093, 0.0429], ["O", 0.6261, 0.1555, 0.0678], ["O", 0.6769, 0.3546, 0.5808], ["O", 0.4204, 0.8553, 0.804], ["O", 0.2268, 0.0846, 0.4018], ["O", 0.9055, 0.1002, 0.5285], ["Sr", 0.0675, 0.1509, 0.6561], ["Y", 0.5992, 0.2325, 0.7011], ["Sr", 0.1536, 0.1415, 0.951], ["Y", 0.6961, 0.7276, 0.5375], ["O", 0.1108, 0.11, 0.1497], ["O", 0.9556, 0.5339, 0.1936], ["O", 0.3774, 0.5834, 0.3791], ["Y", 0.8955, 0.8717, 0.9166], ["O", 0.7634, 0.1669, 0.7911], ["O", 0.0498, 0.886, 0.4922], ["O", 0.1293, 0.3282, 0.2977], ["O", 0.2036, 0.2755, 0.5789], ["O", 0.1893, 0.8324, 0.1455], ["Sr", 0.5598, 0.6563, 0.3045], ["Sr", 0.0714, 0.4636, 0.8036], ["Sr", 0.3284, 0.4358, 0.2542], ["Y", 0.6025, 0.8025, 0.8414], ["O", 0.725, 0.4713, 0.032], ["O", 0.7958, 0.7897, 0.362], ["O", 0.8287, 0.0085, 0.0331], ["O", 0.8107, 0.2654, 0.2385], ["O", 0.7486, 0.9024, 0.55], ["O", 0.2783, 0.477, 0.8162], ["Sr", 0.7803, 0.343, 0.8915], ["Sr", 0.36, 0.4971, 0.0023], ["O", 0.2063, 0.0127, 0.6843], ["Sr", 0.3533, 0.8454, 0.0019], ["Y", 0.6872, 0.0557, 0.9193], ["Y", 0.0485, 0.9419, 0.1277], ["Y", 0.5241, 0.9753, 0.1454], ["O", 0.059, 0.9615, 0.9462], ["Y", 0.9639, 0.3719, 0.2496], ["O", 0.5925, 0.9074, 0.0016], ["O", 0.4954, 0.6381, 0.9008]]}, "structure_after_r2scan": {"lattice_angstrom": [[11.962, -0.547, 0.299], [-0.547, 12.019, 0.218], [0.299, 0.218, 12.307]], "sites_fractional": [["Sr", 0.056, 0.1432, 0.3277], ["Sr", 0.5709, 0.3631, 0.1527], ["Sr", 0.0351, 0.709, 0.6042], ["Y", 0.4037, 0.0403, 0.7148], ["Y", 0.3698, 0.6932, 0.517], ["O", 0.7412, 0.7274, 0.9425], ["O", 0.4995, 0.3296, 0.8325], ["Sr", 0.7852, 0.2346, 0.4402], ["O", 0.4457, 0.2935, 0.3525], ["O", 0.4476, 0.2302, 0.6388], ["O", 0.2229, 0.7051, 0.9048], ["O", 0.9171, 0.4243, 0.4214], ["O", 0.4099, 0.0427, 0.0804], ["Sr", 0.3124, 0.146, 0.2089], ["O", 0.6642, 0.1165, 0.5828], ["O", 0.4762, 0.5305, 0.1587], ["O", 0.8454, 0.6375, 0.57], ["O", 0.648, 0.5693, 0.4405], ["Y", 0.8399, 0.4616, 0.5897], ["O", 0.9251, 0.9889, 0.2599], ["Y", 0.7979, 0.1139, 0.1657], ["O", 0.7401, 0.4415, 0.7488], ["Sr", 0.8244, 0.636, 0.7843], ["O", 0.3199, 0.1477, 0.8484], ["Sr", 0.5878, 0.9722, 0.4602], ["O", 0.2878, 0.8022, 0.3972], ["Y", 0.2329, 0.935, 0.4976], ["Sr", 0.5163, 0.43, 0.5081], ["O", 0.4101, 0.0193, 0.5317], ["O", 0.9282, 0.5199, 0.9322], ["Y", 0.3397, 0.6612, 0.7776], ["O", 0.4487, 0.776, 0.1684], ["O", 0.9325, 0.7807, 0.0755], ["Y", 0.3183, 0.3139, 0.7479], ["O", 0.6502, 0.7014, 0.7176], ["Y", 0.4559, 0.1894, 0.9508], ["Sr", 0.8267, 0.6012, 0.3474], ["Y", 0.8274, 0.6033, 0.0575], ["O", 0.7039, 0.6602, 0.1843], ["O", 0.6601, 0.0116, 0.2561], ["Sr", 0.782, 0.8482, 0.1921], ["O", 0.018, 0.4956, 0.6386], ["O", 0.4301, 0.5684, 0.6377], ["Y", 0.2823, 0.7115, 0.2492], ["Sr", 0.1479, 0.4409, 0.4971], ["Sr", 0.0888, 0.6522, 0.0533], ["Y", 0.3602, 0.1913, 0.4871], ["O", 0.9715, 0.7862, 0.781], ["Sr", 0.5613, 0.5206, 0.7901], ["O", 0.388, 0.2999, 0.0822], ["O", 0.7595, 0.9391, 0.8105], ["Sr", 0.1584, 0.8617, 0.7946], ["O", 0.5499, 0.0954, 0.8258], ["O", 0.5324, 0.777, 0.4689], ["O", 0.1288, 0.2725, 0.7956], ["O", 0.2413, 0.7345, 0.6433], ["O", 0.2154, 0.5577, 0.1615], ["Y", 0.8993, 0.9231, 0.4366], ["Y", 0.7945, 0.0453, 0.6572], ["Y", 0.5803, 0.6526, 0.0542], ["O", 0.6779, 0.1953, 0.0504], ["O", 0.6883, 0.349, 0.5523], ["O", 0.4208, 0.8639, 0.7902], ["O", 0.2302, 0.0908, 0.4007], ["O", 0.923, 0.1062, 0.5195], ["Sr", 0.0941, 0.1587, 0.6397], ["Y", 0.6245, 0.2505, 0.7027], ["Sr", 0.1414, 0.1449, 0.9463], ["Y", 0.6887, 0.7237, 0.5408], ["O", 0.1334, 0.101, 0.1429], ["O", 0.9311, 0.5439, 0.1845], ["O", 0.3336, 0.5727, 0.3908], ["Y", 0.8902, 0.8695, 0.9183], ["O", 0.7778, 0.1858, 0.7867], ["O", 0.053, 0.8767, 0.4931], ["O", 0.1358, 0.3376, 0.328], ["O", 0.2449, 0.2981, 0.5764], ["O", 0.1881, 0.8146, 0.1429], ["Sr", 0.5441, 0.6543, 0.3121], ["Sr", 0.0828, 0.461, 0.8127], ["Sr", 0.3184, 0.4231, 0.2669], ["Y", 0.6012, 0.8193, 0.8312], ["O", 0.6723, 0.495, 0.0134], ["O", 0.7964, 0.7868, 0.3761], ["O", 0.836, 0.0118, 0.0309], ["O", 0.8837, 0.2472, 0.2514], ["O", 0.7534, 0.9052, 0.5567], ["O", 0.2889, 0.4777, 0.8263], ["Sr", 0.7815, 0.36, 0.9154], ["Sr", 0.3401, 0.4902, 0.0129], ["O", 0.2192, 0.017, 0.665], ["Sr", 0.3514, 0.8433, 0.9907], ["Y", 0.7018, 0.0679, 0.918], ["Y", 0.0577, 0.9302, 0.1255], ["Y", 0.5281, 0.9478, 0.1493], ["O", 0.0684, 0.9543, 0.9461], ["Y", 0.9903, 0.4011, 0.262], ["O", 0.5926, 0.9004, 0.999], ["O", 0.4759, 0.6617, 0.9111]]}, "run_times": ["r²SCAN and HSE06 on the channel's crystal in our DFT code (8 atoms): 8 s on 16 vCPUs (Intel Xeon).", "melt, quench and vibrations of the glass with PET-MAD, 6 runs (99 atoms): 1,031 to 2,502 s each on 4 vCPUs (AMD EPYC).", "r²SCAN relaxation of the glass in our DFT code, 6 runs (99 atoms): 324 to 626 s each on 16 vCPUs (AMD EPYC, Intel Xeon).", "levels of the glass in our DFT code, once with HSE06 and twice with dielectric-dependent PBE0, 6 runs (99 atoms): 222 to 485 s each on 16 vCPUs (AMD EPYC, Intel Xeon).", "melt and quench of the insulator on the channel with PET-MAD, 10 runs (270 atoms): 1,021 to 1,315 s each on 16 vCPUs (AMD EPYC).", "r²SCAN relaxation of the stack in our DFT code, 10 runs (366 atoms): 287 to 1,108 s each on 16 vCPUs (Intel Xeon)."]}